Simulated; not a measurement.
{"formula": "Pb(AsF6)2", "space_group": "P-4m2", "property": "one free layer's structure and bands, and the energy to peel it off the crystal", "method": {"name": "r²SCAN+rVV10, with HSE06 for the gap that is marked so", "program": "dft", "known_error": "In our tests its exfoliation energies lay within the wide scatter of measurements for three crystals and 35% under the one measurement for a fourth, the gaps of 11 monolayers were on average a fifth narrower than tunnelling spectra give on a substrate (which itself narrows them), and the ionisation energies of three dichalcogenides were within 0.15 eV of the usual values on a substrate, so that with the narrow gaps their affinities came out 0.4 to 0.6 eV too large, while wide-gap BN's ionisation energy was 1.5 eV too small. Those tests were all without HSE06."}, "notes": ["The layer's other figures leave out spin–orbit coupling.", "The shortest contact between the crystal's layers is F–F.", "The layer was relaxed with about 14 Å of vacuum between its images, keeping its symmetry, and wasn't tested for distortions or unstable vibrations. Its cell is converged to about 0.3% by its stress, with any steps made between relaxations in fixed cells.", "The space group and the ground state are the bulk crystal's, as are the sizes of the errors in the later notes, though their warnings about the method hold for the layer too.", "The remaining notes are on the crystal's structure and ground state.", "Without spin–orbit coupling, the gap in r²SCAN+rVV10 of a halide of Tl or Pb is typically about 10% too narrow.", "With spin–orbit coupling a gap in r²SCAN+rVV10 is usually too narrow, so it needn't be nearer the real one than the gap without."], "caution": "Some of these results are doubtful; see the notes after them.", "structure": {"free_layer": {"layer_group_in_its_standard_setting": "p-4m2", "cell": {"a": 5.434, "b": 5.434, "gamma": 90.0}, "columns": ["element", "x", "y", "height_Å"], "atoms": [["Pb", 0.0, 0.0, 0.0], ["As", 0.5, 0.0, -2.03], ["As", 0.0, 0.5, 2.03], ["F", 0.5, 0.0, -3.713], ["F", 0.2706, 0.223, -1.906], ["F", 0.2706, 0.777, -1.906], ["F", 0.7294, 0.223, -1.906], ["F", 0.7294, 0.777, -1.906], ["F", 0.5, 0.0, -0.217], ["F", 0.0, 0.5, 0.217], ["F", 0.223, 0.2706, 1.906], ["F", 0.223, 0.7294, 1.906], ["F", 0.777, 0.2706, 1.906], ["F", 0.777, 0.7294, 1.906], ["F", 0.0, 0.5, 3.713]], "relaxed_in": "r²SCAN+rVV10"}, "bulk_crystal": {"cell": {"a": 5.463, "c": 7.559}, "sites": [["Pb", "1a", 0, 0, 0], ["As", "2g", 0, 0.5, 0.265], ["F", "2g", 0, 0.5, 0.0258], ["F", "2g", 0, 0.5, 0.488], ["F", "8l", 0.2219, 0.2717, 0.2494]], "relaxed_in": "r²SCAN+rVV10", "starting_structure": "a calculated one, made by putting other elements into a structure from the Materials Project or the Crystallography Open Database and relaxing it with the learned potential PET-OMat"}}, "values": {"exfoliation_energy_meV_per_Å2": 9.0, "exfoliation_energy_meV_per_atom": 18, "layer_band_gap_eV": 6.37, "layer_gap_is_direct": false, "layer_least_direct_gap_eV": 6.78, "layer_valence_top_at": "M", "layer_conduction_bottom_at": "Γ", "layer_band_gap_hse06_eV": 7.53, "layer_band_gap_with_spin_orbit_eV": 5.75, "layer_ionisation_energy_eV": 10.57, "layer_electron_affinity_eV": 4.2, "layer_magnetic_order": "none", "layer_thickness_between_outermost_nuclei_Å": 7.43, "layer_strain_when_freed_percent": -0.5, "layer_spacing_in_the_crystal_Å": 7.56, "shortest_contact_between_layers_Å": 2.91}, "ground_state": {"method": "r²SCAN+rVV10", "program": "dft", "energy_above_hull_meV_per_atom": 6, "magnetic_order": "none"}, "notes_on_the_results": {"notes": ["Where the edges lie is less sure than the gap, since other valleys may come close.", "In HSE06, by the DFT code, at the same positions and without spin–orbit coupling, the layer's gap is 7.53 eV, indirect by 0.33 eV. The crystal's gap in HSE06 is 7.32 eV.", "In the DFT code's r²SCAN+rVV10, the layer's gap is 5.75 eV with spin–orbit coupling and 6.37 eV without."]}, "run_times": {"this_property": ["r²SCAN+rVV10 single point, 5 runs (15 atoms): from 8 s (100 k-points) to 25 s (25 k-points, cell with vacuum) on 4 vCPUs, summing to 85 s.", "r²SCAN+rVV10 relaxation in a fixed cell, 3 runs (15 atoms, 25 k-points, cell with vacuum): from 7 s (5 steps) to 9 s (6 steps) on 16 vCPUs (AMD EPYC), summing to 25 s.", "r²SCAN+rVV10 single point with band energies, 3 runs (15 atoms): from 7 s (25 k-points, bands at 12 k-points, cell with vacuum) to 13 s (18 k-points, bands at 39 k-points) on 16 vCPUs (AMD EPYC), summing to 30 s.", "r²SCAN+rVV10 single point with band energies (15 atoms, 18 k-points, bands at 12 k-points): 44 s on 4 vCPUs (Intel Xeon).", "HSE06 single point with band energies (15 atoms, 16 k-points, bands at 3 k-points, cell with vacuum): 46 s on 16 vCPUs (Intel Xeon).", "HSE06 single point (15 atoms, 32 k-points): 12 s on 16 vCPUs (AMD EPYC).", "r²SCAN+rVV10+SOC single point with band energies, 2 runs (15 atoms, 16 k-points, cell with vacuum): 17 s (bands at 12 k-points) and 37 s (with a search for the band edges over many further k-points) on 16 vCPUs.", "Together these used 53 vCPU-minutes."]}}